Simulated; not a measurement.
{"formula": "AgBiSnTe3", "space_group": "P2_1/m", "property": "effective masses", "method": {"name": "r²SCAN+rVV10 without spin–orbit coupling or phonons, as the bare bands' conductivity masses, averaged over each edge's carriers at 300 K", "program": "The DFT code and BoltzTraP2 26.3.1", "known_error": "Without spin–orbit coupling, masses in compounds of Tl, Pb, Bi, Po or At can be far off, and in our tests on two lead chalcogenides were about four times the measured ones or more."}, "notes": ["A carrier's mass is the harmonic mean over directions.", "The distance to the next band is the least at one k-point, among the states within 0.1 eV of the edge.", "Spin–orbit coupling on its heavy atoms can change the masses markedly.", "Coordinates of k are in the reciprocal axes of the conventional cell.", "The remaining notes are on the crystal's structure and ground state.", "The ground state's two gaps alone don't show whether spin–orbit coupling has inverted the bands.", "r²SCAN+rVV10 puts Cu's and Ag's filled d levels too high, so such a compound's gap is typically 0.6 to 1.1 eV too narrow, and can close.", "With spin–orbit coupling a gap in r²SCAN+rVV10 is usually too narrow, unless the bands are inverted, so it needn't be nearer the real one than the gap without."], "caution": "Some of these results are doubtful; see the notes after them.", "structure": {"cell": {"a": 8.696, "b": 4.34, "c": 9.998, "beta": 101.58}, "sites": [["Ag", "2e", 0.0698, 0.25, 0.0822], ["Bi", "2e", 0.6797, 0.25, 0.6425], ["Sn", "2e", 0.1999, 0.25, 0.7872], ["Te", "2e", 0.0738, 0.25, 0.3644], ["Te", "2e", 0.5838, 0.25, 0.3352], ["Te", "2e", 0.729, 0.25, 0.9814]], "relaxed_in": "r²SCAN+rVV10", "starting_structure": "a calculated one from the Alexandria database"}, "values": {"electron_mass_mₑ": 0.28, "electron_masses_by_direction_mₑ": {"at 5° from a": 0.19, "along b": 0.22, "at 5° from the normal to the ab plane": 1.1}, "electron_density_of_states_mass_mₑ": 1.4, "effective_density_of_conduction_states_at_300_K_per_cm3": 4.2e+19, "conduction_bottom_at": "near k = (0, 0.47, 0.21)", "distance_to_the_next_conduction_band_eV": 0.0, "hole_mass_mₑ": 0.3, "hole_masses_by_direction_mₑ": {"along b": 0.12, "at 14° from the normal to the bc plane": 0.85, "at 14° from c": 2.0}, "hole_density_of_states_mass_mₑ": 1.7, "effective_density_of_valence_states_at_300_K_per_cm3": 5.5e+19, "valence_top_at": "near k = (0.08, 0.07, −0.15)", "distance_to_the_next_valence_band_eV": 0.07}, "ground_state": {"method": "r²SCAN+rVV10", "program": "dft", "energy_above_hull_meV_per_atom": 58, "magnetic_order": "none"}, "notes_on_the_results": {"notes": ["Spin–orbit coupling may invert these bands, which would make these masses false."]}, "run_times": {"this_property": ["r²SCAN+rVV10 single point with band energies, 6 runs (12 atoms, 72 k-points): from 14 s (bands at 48 k-points) to 34 s (bands at 320 k-points) on 16 vCPUs (AMD EPYC), summing to 2.7 min.", "r²SCAN+rVV10 single point with band energies (12 atoms, 72 k-points, bands at 2 k-points): 16 s on 4 vCPUs (AMD EPYC).", "BoltzTraP2, band interpolation and Boltzmann transport (12 atoms, 6 bands, 796 irreducible k-points): 25 s on 4 vCPUs (AMD EPYC).", "Together these used 46 vCPU-minutes."]}}